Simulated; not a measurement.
{"formula": "Li3CrO4", "space_group": "Pc", "property": "Bader charges", "method": {"name": "r²SCAN+U (U = 1 eV on Cr), with Bader's analysis of the density", "program": "our DFT code", "known_error": "In our tests on over 100 crystals, our DFT code's and VASP's mean charges of an element differed by 0.01 e in the median, and by about 0.3 e at most, in perchlorates, where our DFT code's match a calculation with all the electrons."}, "notes": ["A Bader charge is not an oxidation state: in a salt it's usually smaller, and in an alloy it also counts how the atoms share the space.", "Our own script averages the atoms' charges, and gives any maximum of the density on a bond between two like atoms of a non-metal or metalloid to those atoms.", "The remaining notes are on the crystal's structure and ground state.", "r²SCAN+U can choose the wrong magnetic order, or give one to a crystal that really has none.", "With a U, an order of the d orbitals can distort a crystal far more than it really does."], "values": {"mean_charges_e": {"Li": 0.9, "Cr": 2.1, "O": -1.2}, "mean_basin_volumes_Å3": {"Li": 3.0, "Cr": 7.5, "O": 16.6}}, "structure": {"cell": {"a": 4.921, "b": 5.381, "c": 7.972, "beta": 128.1}, "sites": [["Li", "2a", 0, 0.1614, 0], ["Li", "2a", 0.2536, 0.3348, 0.7513], ["Li", "2a", 0.7453, 0.3312, 0.2461], ["Cr", "2a", 0.508, 0.1704, 0.4992], ["O", "2a", 0.1706, 0.3139, 0.2735], ["O", "2a", 0.395, 0.1298, 0.9951], ["O", "2a", 0.6288, 0.3188, 0.7242], ["O", "2a", 0.8549, 0.1785, 0.5006]], "relaxed_in": "r²SCAN+U (U = 1 eV on Cr)", "starting_structure": "a calculated one from the Materials Project"}, "ground_state": {"method": "r²SCAN+U", "program": "our DFT code", "energy_above_hull_meV_per_atom": 0, "magnetic_order": "ferromagnetic"}, "notes_on_the_results": {"notes": ["The remaining notes are on the crystal's structure and ground state.", "The crystal's structure is within 0.1 Å of space group Pmn2_1.", "The crystal's relaxation began in space group Pmn2_1 with 16 atoms in the primitive cell, and didn't keep that symmetry.", "In our tests on oxides of tetravalent or pentavalent Cr, so narrow a gap in r²SCAN with a U was typically a quarter of HSE06's. So it may be several times too narrow, though the only one that we could set against measurement was too wide."]}, "run_times": {"this_property": ["Our DFT code, r²SCAN+U single point with Bader charges (16 atoms, 240 k-points, spin-polarised): 22 s on 16 vCPUs (AMD EPYC)."]}}